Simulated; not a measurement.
{"formula": "SrAu3Al3", "space_group": "Pmmn", "property": "orbital make-up of the electronic states", "method": {"name": "r²SCAN, with Löwdin's projections of the states", "program": "our DFT code", "known_error": "In our tests on 61 crystals, our DFT code and VASP agreed within 0.05 eV on a centre and 1 point on a share nine times in ten, but another choice of orbitals often changes a share by 10 to 60% of itself, and typically moves a centre by 0.1 eV, or by 0.3 for an early metal's d and 0.7 for a metal's p."}, "notes": ["Our DFT code projects the states on free atoms' orbitals, made orthogonal by Löwdin's method, and our own script averages over energy, so counts and shares are approximate.", "A shell's centre is the mean energy of the middle 80% of its filled states, over all its element's atoms, and its marks are the means around their 10% and 90% points. Its count includes its share of the bonds, so a formally empty shell has one too.", "Energies are from the Fermi level, and states are counted down to −12 eV, or −17 for Al 3p. A shell may have gaps between its marks, so its centre is a mean and needn't be a level. Weight in a distant band can pull a mark far out, and the centre too.", "Densities of states are of both spins, and are converged to about 5%, except beside narrow peaks and in dips. Those at the Fermi level are averaged over about 0.1 eV, so beside a steep edge they take in its tail.", "The rest of the states lies in shells that aren't named, such as most elements' outer s, or in no orbital, as between the atoms. Most metals' empty p shells aren't projected on, so their neighbours' counts and shares take in part of that weight.", "The empty d shell of Sr is projected on for the shares, and not for the counts.", "The d shell of Sr is wide enough to take in part of the neighbours' states, so its weight at the Fermi level can be too high.", "These states are calculated without spin–orbit coupling, which would split Au 5d."], "values": {"filled_shells": {"Au 5d": {"electrons_per_atom": 9.6, "centre_eV": -5.4, "lower_mark_eV": -6.6, "upper_mark_eV": -3.9}, "Al 3p": {"electrons_per_atom": 2.4, "centre_eV": -3.55, "lower_mark_eV": -7.6, "upper_mark_eV": -0.5}}, "states_at_the_fermi_level_per_eV_per_atom": 0.28, "mean_states_per_eV_per_atom_in_ranges_from_the_fermi_level": {"−1.5 to 0 eV": 0.36, "−0.3 to 0 eV": 0.32, "0 to 0.3 eV": 0.28, "0 to 1.5 eV": 0.3}, "shares_at_the_fermi_level_percent": {"Al 3p": 47, "Sr 4d": 17, "Au 5d": 10, "the rest": 27}, "states_at_the_fermi_level_per_eV_per_atom_of_its_element": {"Sr 4d": 0.33, "Au 5d": 0.067, "Al 3p": 0.31}}, "structure": {"origin_choice": 2, "cell": {"a": 4.328, "b": 7.332, "c": 8.689}, "sites": [["Sr", "2a", 0.25, 0.25, 0.2358], ["Au", "2b", 0.25, 0.75, 0.4575], ["Au", "4e", 0.25, 0.036, 0.9002], ["Al", "2b", 0.25, 0.75, 0.1453], ["Al", "4e", 0.25, 0.0607, 0.6062]], "relaxed_in": "r²SCAN", "starting_structure": "a calculated one, made by putting other elements into a structure from the Materials Project or the Crystallography Open Database and relaxing it with the learned potential PET-OMat"}, "ground_state": {"method": "r²SCAN", "program": "our DFT code", "energy_above_hull_meV_per_atom": 15, "magnetic_order": "none"}, "notes_on_the_results": {"notes": ["Within 1.5 eV of the Fermi level the density of states, per eV and atom and averaged over about 0.1 eV, is highest (0.41) at −0.95 eV. Within 1.5 eV of the Fermi level it is lowest (0.24) at the upper end of that range."]}, "run_times": {"this_property": ["Our DFT code, r²SCAN single point with density of states, 2 runs (14 atoms, 160 k-points, 1,080-point k-mesh for the density of states): 31 to 33 s each on 16 vCPUs (AMD EPYC).", "Of these, the runs added for the analysis of the shells (methods run: r²SCAN) used 8.8 vCPU-minutes.", "Of these, the runs added for the analysis of the Fermi level (methods run: r²SCAN) used 8.3 vCPU-minutes.", "A calculation may also rest on runs that weren't added for it."]}}